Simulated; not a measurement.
{"formula": "CrGeO4", "space_group": "Cmmm", "property": "magnetocrystalline anisotropy and orbital moments", "method": {"name": "r²SCAN with spin–orbit coupling, by second variation with a local stand-in for r²SCAN's exchange–correlation kernel in the spins' response", "program": "dft", "known_error": "On 20 ferromagnetic metals in our tests, given their measured structures and orders, it had the measured easy direction for 15 and the anisotropy constant within a factor of two for 10, but another order can reverse its sign."}, "notes": ["The finest k-mesh has 5,488 points, with 44 empty bands and a smearing of 0.1 eV.", "An element's sites are numbered as they come in the structure.", "The remaining notes are on the crystal's structure and ground state.", "r²SCAN+U can choose the wrong magnetic order, or give one to a crystal that really has none."], "caution": "The crystal's structure or ground state is in some doubt; see the notes after the results.", "values": {"anisotropy_constant_MJ_per_m3": null}, "structure": {"cell": {"a": 6.276, "b": 6.292, "c": 2.88}, "sites": [["Cr", "2a", 0, 0, 0], ["Ge", "2c", 0.5, 0, 0.5], ["O", "4h", 0.1958, 0, 0.5], ["O", "4i", 0, 0.3077, 0]], "relaxed_in": "r²SCAN+U (U = 1 eV on Cr)", "starting_structure": "a calculated one from the Open Quantum Materials Database"}, "ground_state": {"method": "r²SCAN+U", "program": "dft", "energy_above_hull_meV_per_atom": 35, "magnetic_order": "ferromagnetic"}, "notes_on_the_results": {"notes": ["None of the figures below is given as a value, since it is an oxide or a halide that comes out as a metal, which is often false and then spoils the anisotropy.", "Spin–orbit coupling is added to the collinear state by second variation. In r²SCAN the spin moments within atomic spheres are Cr 1.83, O1 −0.10 μB. This calculation leaves out the U, so its moments and gap differ from the ground state's. The net spin moment gives μ₀M = 0.41 T.", "The easiest direction comes out as b. Spins along c cost 0.145 meV per magnetic atom more, and along a, the hardest, 0.165. The barrier between the first two is K = 0.41 MJ/m³, to within about 0.03 from the k-points and their smearing.", "Orbital moments within atomic spheres, in second variation, with the spins along b and then along c, and positive where parallel to the atom's spin: Cr −0.045 and −0.028 μB.", "The remaining notes are on the crystal's structure and ground state.", "Another structure of this formula, one from Alexandria in space group I4_1md, lies 13 meV per atom below the crystal.", "The crystal comes out as a metal with its U, which suits insulators: a U favours moments, and an order of charges or orbitals that would open a gap can be missed."]}, "run_times": {"this_property": ["r²SCAN single point with force-theorem magnetic anisotropy (6 atoms, 686 k-points, spin-polarised): 44 s on 4 vCPUs (Intel Xeon).", "r²SCAN single point with force-theorem magnetic anisotropy (6 atoms, 686 k-points, 5,488-point k-mesh for the non-self-consistent bands, spin-polarised): 42 s on 16 vCPUs (Intel Xeon).", "pymatgen, Ewald sums of magnetic dipoles: 1 s on 4 vCPUs (AMD EPYC).", "Together these used 14 vCPU-minutes."]}}